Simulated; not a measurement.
{"formula": "CaSn3Cl8", "space_group": "R-3m", "property": "refractive index and optical absorption", "method": {"name": "r²SCAN+rVV10 by independent particles, moved to HSE06's gap, without excitons, local fields, phonons or spin–orbit coupling", "program": "dft", "known_error": "In our tests on 54 crystals with direct gaps over 1.2 eV, it missed the refractive index measured below the gap by 3% on average, while Abbe numbers were about a quarter too high, and absorption near the edge was often only half the measured."}, "notes": ["Local fields would lower the index and the absorption most for light polarised perpendicular to its layers. In our tests on four layered semiconductors, that index less the one within the layers was 0.2 to 0.6 too high, so a large birefringence may be half the real one, and a small one many times too small or of the wrong sign.", "The onsets share the error of HSE06's gap. In our tests on 31 oxides and halides of Zn, Cd, Ga, In, Ge, Sn or Sb, HSE06's gap was nearly always narrower than the measured one, by 0.55 eV on average.", "Coordinates of k are in the reciprocal axes of the conventional cell.", "The remaining notes are on the crystal's structure and ground state.", "The gap of a halide in r²SCAN+rVV10 is typically 25 to 35% too narrow, by our tests."], "values": {"refractive_index_at_long_wavelengths": 2.04, "electronic_permittivity": 4.15, "refractive_index_at_589_nm": 2.12, "refractive_index_at_589_nm_by_polarisation": {"across c": 2.16, "along c": 2.03}, "birefringence_at_long_wavelengths": 0.116, "birefringence_at_589_nm": 0.122, "abbe_number": 18, "onset_of_direct_absorption_at_1_per_μm_eV": 3.83, "onset_above_band_gap_eV": 0.45, "onset_of_direct_absorption_at_10_per_μm_eV": 4.15, "direct_absorption_at_589_nm_per_μm": 0, "efficiency_of_an_ideal_solar_cell_0.5_μm_thick_by_direct_absorption_percent": 0.2}, "structure": {"cell": {"a": 8.541, "c": 16.28}, "sites": [["Ca", "3a", 0, 0, 0], ["Sn", "9e", 0.5, 0, 0], ["Cl", "6c", 0, 0, 0.2461], ["Cl", "18h", 0.1612, 0.8388, 0.0851]], "relaxed_in": "r²SCAN+rVV10", "starting_structure": "a calculated one from the Alexandria database"}, "ground_state": {"method": "r²SCAN+rVV10", "program": "dft", "energy_above_hull_meV_per_atom": 73, "magnetic_order": "none"}, "notes_on_the_results": {"notes": ["Every transition is moved up by 0.63 eV, which makes the least direct gap 3.80 eV, as in HSE06. The band gap in HSE06 is 3.38 eV, and without phonons nothing is absorbed between the two.", "The transition across r²SCAN+rVV10's least direct gap, at the zone-boundary point k = (0, 0, 1.5), is weak: its Kane energy 2|p|²/m is 0.81 eV, as a mean over polarisations (0.00 across c and 2.4 along c). The first transition at that point whose mean Kane energy is 1 eV or more lies 1.00 eV higher.", "Some polarisation reaches 1 per μm at 3.80 eV, and at 4.05 eV all of them do, a spread of 0.24 eV. By axis, it is first reached at 4.05 eV across c and 3.80 eV along c.", "Up to 11 eV, the mean ε₂, smoothed by 0.1 eV, has peaks of 8.7 at 5.9 eV, 5.3 at 7.5 eV and 2.3 at 9.6 eV."]}, "run_times": {"this_property": ["HSE06 single point (12 atoms, 32 k-points): 23 s on 16 vCPUs (Intel Xeon).", "r²SCAN+rVV10 single point with independent-particle optics (12 atoms, 4×4×4 k-mesh, 120 bands, k·p interpolation between the k-points): 37 s on 4 vCPUs (Intel Xeon).", "r²SCAN+rVV10 single point with independent-particle optics (12 atoms, 4×4×4 k-mesh, 1 k-point for the optics, 32 empty bands): 19 s on 4 vCPUs (Intel Xeon).", "Together these used 9.9 vCPU-minutes."]}}